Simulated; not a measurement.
{"formula": "Pr3Ga3Ge2O10S3", "space_group": "P-62c", "property": "the gap and the moments in a hybrid functional", "method": {"name": "a hybrid functional, starting from the crystal as relaxed in r²SCAN", "program": "dft", "settings": {"hybrid": "r2SCAN0"}, "run_in": "r²SCAN0", "as_run": ["The DFT code calculated the crystal as relaxed in r²SCAN, with no atom moved, in r²SCAN0, which has 25% exact exchange at every range, with the rest of exchange and correlation from r²SCAN."], "in_general": "Bands and any moments are made self-consistent in the hybrid from the ground state's magnetic order, with atoms held and without spin–orbit coupling. The less a crystal screens, the more exact exchange it needs. In our tests against 125 nonmagnetic solids' measured gaps, HSE06 was mostly nearer where PBE0 gave under 5 eV, which averaged 0.5 too wide. PBE0 was nearer above. Beyond 6.5 eV both fell short. The DFT code gives the levels and the moments, and our own scripts find the band edges among them.", "caveats": ["The 4f electrons of Pr are held in the core, so these bands lack their levels, some of which may really lie inside a gap.", "The starting structure is from Yan et al., Dalton Transactions, 2025, doi:10.1039/d5dt01100k, with one misprinted coordinate corrected.", "Our PAW files hold the 4f electrons of Pr in the core, as those of a trivalent ion, so its 4f moments and levels are left out unless a method treats that shell by name."]}, "notes": ["The DFT code calculated the crystal as relaxed in r²SCAN, with no atom moved, in r²SCAN0, which has 25% exact exchange at every range, with the rest of exchange and correlation from r²SCAN.", "The 4f electrons of Pr are held in the core, so these bands lack their levels, some of which may really lie inside a gap."], "values": {"band_gap_by_r²SCAN0_in_eV": 5.62}, "structure": {"cell": {"a": 10.102, "c": 7.416}, "sites": [["Pr", "6h", 0.0299, 0.3851, 0.25], ["Ga", "6g", 0.8103, 0, 0], ["Ge", "4f", "1/3", "2/3", 0.008], ["O", "2c", "1/3", "2/3", 0.25], ["O", "6g", 0.177, 0, 0], ["O", "12i", 0.1599, 0.5043, 0.536], ["S", "6h", 0.0183, 0.6925, 0.25]], "relaxed_in": "r²SCAN", "starting_structure": "a measured one, from a paper's table"}, "notes_on_the_results": {"notes": ["Band gap (r²SCAN0): 5.62 eV. Whether it is direct is left open, since the calculated cell is nearly 2 copies of a smaller one, whose bands it folds together. r²SCAN's own gap is 3.73 eV."]}, "run_times": {"this_calculation": ["r²SCAN0 single point with band energies (42 atoms, 12 k-points, bands at 4 k-points): 6.9 min on 16 vCPUs (Intel Xeon)."]}}